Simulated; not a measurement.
{"formula": "KCoBr4", "space_group": "Fddd", "property": "magnetic ground state among collinear orders", "method": {"name": "r²SCAN+U+rVV10 (U = 2.3 eV on Co)", "program": "dft", "known_error": "On oxides and halides with a U in our tests, it told rightly whether a magnet has a net moment or is an antiferromagnet in 158 of 184, missed measured ordered moments by 0.3 μB on average, and gave an order to 10 of 11 that really have none. Its competing phases and elements may have used any of our builds. Put on one zero, their energies agreed within 0.13 meV per atom in nine of ten, but about one magnetic run in fifty ended in another state."}, "notes": ["The moments are spins alone, and a site's is that within a sphere whose radius is about 0.4 of its atom's shortest bond.", "In our tests on five chlorides and bromides, the gap in r²SCAN with a U was up to 1.5 eV too narrow.", "With a U, an order of the d orbitals can distort a crystal far more than it really does."], "caution": "Some of these results are doubtful; see the notes after them.", "structure": {"origin_choice": 2, "cell": {"a": 8.169, "b": 13.004, "c": 15.822}, "sites": [["K", "8a", 0.125, 0.125, 0.125], ["Co", "8b", 0.125, 0.125, 0.625], ["Br", "32h", 0.0389, 0.2672, 0.9556]], "relaxed_in": "r²SCAN+U+rVV10 (U = 2.3 eV on Co)", "starting_structure": "a calculated one from the Alexandria database"}, "values": {"magnetic_order": "antiferromagnetic", "kind_of_order_is_decided_in_this_method": true, "net_moment_μB_per_formula_unit": 0.0, "site_moments_μB": {"Co": [2.79, -2.79], "Br": [0.15, -0.15]}, "list_of_orders": [{"order": "the ground state's order (spins opposed in all of the Co–Co pairs at 5.51 Å)", "energy_meV_per_magnetic_atom": -21}, {"order": "spins opposed in 1/4 of the Co–Co pairs at 5.51 Å", "energy_meV_per_magnetic_atom": -17.4}, {"order": "spins opposed in half of the Co–Co pairs at 5.51 Å", "energy_meV_per_magnetic_atom": -16.1}, {"order": "spins opposed in 3/4 of the Co–Co pairs at 5.51 Å", "energy_meV_per_magnetic_atom": -9.7}, {"order": "parallel spins", "energy_meV_per_magnetic_atom": 0}]}, "ground_state": {"method": "r²SCAN+U+rVV10", "program": "dft", "energy_above_hull_meV_per_atom": 154}, "notes_on_the_results": {"notes": ["By their coarse meshes of k-points, the list's energies can be several meV off.", "The crystal's relaxation began in space group I4_1/amd with 12 atoms in the primitive cell, and didn't keep that symmetry.", "Spins are opposed in all of the Co–Co pairs at 5.51 Å and in none at 7.68 Å. The spins form alternating (001) layers, 4.0 Å apart. In the usual tetragonal axes of the undistorted crystal, they are (110) layers.", "This is the lowest state found from nine collinear starts. The list's distances and energies, per Co, are from rougher runs with fewer k-points, on the structure relaxed from parallel spins. With the two compared states relaxed and with the full k-points, this state lies 22 meV per Co below parallel spins. The list leaves out the state without moments, which lies at +2329.", "The electrons with a U may settle in several states, and this is the lowest that a search found in this cell. The orbitals with a U have less symmetry than the starting structure, and the atoms were free to follow."]}}